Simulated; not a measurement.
{"film": "amorphous In–Sn oxide (In:Sn = 9:1)", "defect": "an oxygen vacancy", "series": "Oxygen vacancies in amorphous In–Sn oxide (In:Sn = 9:1), from site to site", "method": "Plane-wave PAW DFT in our DFT code, at the one k-point (¼, ¼, ¼) and at the film's own fixed lattice. r²SCAN found the structures, with the middle of a smooth cutoff at 330 eV in the searches and then at 540 eV. HSE06, DD-PBE0 and HISS are single points at those structures, at 510 eV. DD-PBE0 has 1/ε∞ = 0.242 of exact exchange, by the film's calculated ε∞, and HISS is a double range-separated hybrid. An even number of electrons was relaxed without spin, and then tested for a lower magnetic state in r²SCAN, but in the hybrids only at saddles with a narrow gap. \"HSE06, relaxed\" is no single point, but has each structure converged again in HSE06. At each charge DFT relaxed starting structures about the site, and for a full shell that stayed there a learned potential proposed more. The lowest form at the site was taken, which needn't be the lowest in the cell. Where hops were searched, it then settled, step by step, into any lower minimum that it reaches with its electrons kept, either over less than 0.2 eV or, if that minimum is no hop away, by a way no higher than its lowest hop. Values are for the settled form unless they say otherwise. A vacancy lies at that O site of the perfect film which is left over when all O are matched to those by the least movement, so it can move while trapped electrons stay on some of the same metals. An ionised one often settles at another site, and its main level then includes that move. Annealing, which wasn't done, would let an ionised one find lower sites and the glass close up further about it, and so raise its levels. Where no other start held two electrons, some moved metals or an O by 1 to 3 Å to make room for them, and how fast such a form arises is unknown. A formation energy has the Fermi level at the conduction edge, counts O from ½O₂ and H from ½H₂ at rest, and has Kumagai and Oba's correction for a charge's images. A level (q/q′) is the Fermi level at which those charges tie. Levels are counted from the same method's conduction edge in the perfect cell, with its atoms at rest, so a negative one is in the gap and a positive one in the band. That edge is at Γ, from a 2×2×2 mesh. Electrons that spread over more than a quarter of the atoms are the band's, and give no value. Atoms' shares and charges, lengths and harmonic wavenumbers are r²SCAN's. A free energy adds the ideal gas and three modes for each atom that comes or goes, and no other change in the film's vibrations or edges. To see whether the glass itself had relaxed, each full shell's form was undone, with any missing O put back in the best of up to 25 holes. A form one hop away wasn't, and may include such a gain. It's the end of one of the lowest few hops, and others may end lower. A metal counts as bonded to O and to H within 2.65 and 2.45 Å for In and 2.6 and 2.35 Å for Sn. A bond to O is broken or made if it passes that by 0.15 Å on both sides. Coordinates are in Å from the O, the vacant site, the H or the middle of two H.", "film's_making": "The film is modelled by 6 cubic and periodic cells of 153 atoms, with no surface and no hydrogen of their own. They're fully oxidised (In at +3, Sn at +4), so no cation dopes them, and they have no carriers. A learned potential cooled each from a melt, at 30 K/ps from 1,900 to 700 K, at no pressure. Its cations began mixed at random, and cells so small can't show whether they would separate. 6 more of this film's cells were dropped for beginning to crystallise. r²SCAN relaxed the cells to zero pressure, though a cube keeps a shear stress, mostly of 1 to 2 GPa, and aged them: it put a vacancy (neutral, and +2) or a proton at each O, or a hydride beside each metal atom, relaxed, undid that and relaxed again, and kept forms that were over 0.04 eV lower with no O–O or metal–metal bond. A wider search can still find lower ones. A sputtered or ALD film isn't made so, and its structure may differ.", "known_errors": "A random sample of defects was repeated, across some tens of amorphous oxides of In or Sn with various other cations. At the same structures, 34 r²SCAN levels differed in VASP by 0.03 eV, and 70 formation energies by 0.05 (root mean squares; 2 and 4% of the gap). From each method's conduction edge, 136 levels lay on average 0.53 eV higher in r²SCAN than in the RPA with G₀W₀'s edge, and 0.38 higher in HSE06 (20 and 14% of G₀W₀'s gap). DD-PBE0's and HISS's differed from the RPA's by 2 and 4% of it (root mean squares), though their gaps are 19 and 23% wider. None of those was a one-electron level, or that of a hydroxyl's own search. The following tests are of the same methods in amorphous In–Ga–Zn oxides, and not in this film. At 34 sites r²SCAN's search was repeated with twice the effort and another seed. Of their 60 forms, 49 kept their energy within 0.05 eV. Seven came out lower, by up to 0.4 eV (about 30% of r²SCAN's gap), and four higher, by up to 0.75. Forms in five compositions were relaxed again in cells eight times as large, in r²SCAN at the lower cutoff and with no new search. Some bare vacancies then gave their electrons to the band, and fell by 0.4 to 1.5 eV (30% of r²SCAN's gap or more), so the small cell can hold forms that a film wouldn't. They were all three neutral ones whose filled level lay within 0.3 eV of the conduction edge, three of 13 from there to 0.7, and seven of nine at +1 within 0.6, but none of 13 deeper forms. With electrons kept at the defect, 39 levels moved by 0.05 eV (root mean square; 4% of that gap), and 81 formation energies by 0.06, but 20 others, in which more than five atoms move over 0.5 Å, by 0.18 (15%). Where the ionised vacancy barely stays at its site, how far it settles depends on the search. ", "lab_check": "Nothing that this method gives for defects in this film has been checked against measurements. Against six measured amorphous oxides with Sn or Mg, HSE06's gaps were on average 31% too narrow, and HISS's and DD-PBE0's 12 and 15% off (root mean squares). What follows is of the same method in oxides of In, Ga and Zn alone. We found no measured thermodynamic level or formation energy of this defect in an amorphous film, so those and their trends with composition are unchecked. In crystalline ZnO, each method makes the vacancy deep, with no stable +1 charge, as is observed. Its filled level's depth there was 32% (1.0 eV) less than its absorption peak's energy in HSE06, which misses our bar of 0.8 eV, and 9 to 11% less in DD-PBE0 and HISS. With no bar set, 53 neutral vacancies' filled levels in amorphous InGaZnO₄ were compared with the mean optical depths of states in two sorts of transistor, which were put down to vacancies only by comparison with DFT. On average HSE06's were 17 and 31% too shallow, DD-PBE0's 36 and 13% too deep, and HISS's within 15%. HSE06's gap of amorphous InGaZnO₄ is 21% under measured ones, and DD-PBE0's and HISS's are 8 to 9% over.", "cell": {"atoms": "In54 Sn6 O93", "side_Å": 12.66, "film's_density_g/cm³": 6.94}, "site": "cell 3, site 134 (In4), an O that was chosen at random, apart from its cell's others", "that_O_in_the_perfect_film": {"its_metals_(and_how_many_O_each_has)": "In at 2.07 Å (5 O), In at 2.10 Å (6 O), In at 2.16 Å (6 O), In at 2.52 Å (7 O)", "Bader_charge_e": -1.3, "electron's_potential_energy_over_the_mean_at_O_eV": 0.24, "atoms_within_3.5_Å_xyz": "O 0.00 0.00 0.00; In 0.54 -1.04 -1.71; In 0.83 1.82 0.66; In -1.97 -0.19 0.87; In 1.26 -1.22 1.80; O 1.70 -2.04 -0.16; O -0.87 1.53 2.05; O -2.12 -0.79 -1.53; O -0.92 -1.46 2.25; O -0.15 0.78 -2.86; O 2.10 0.81 1.95; In -1.99 1.36 -1.92; O -2.61 1.73 0.01; O 2.44 2.10 -0.77; O -0.32 3.32 -0.18"}, "cell's_gap_eV": {"r²SCAN": 1.15, "HSE06": 2.1, "DD-PBE0": 2.72, "HISS": 3.06, "HSE06, relaxed": 2.2}, "calculated_static_permittivity_in_the_correction": 17.5, "charges": [{"charge": "+2", "starting_structures": "26, of which 2 went to another place or bonding", "has_settled_at_another_O_site": {"its_metals_(and_how_many_O_each_has)": "Sn at 2.02 Å (5 O), In at 2.18 Å (5 O), In at 2.47 Å (6 O)", "Bader_charge_e": -1.27, "electron's_potential_energy_over_the_mean_at_O_eV": 0.18}, "from_the_chosen_site_Å": 2.72, "film's_change": {"furthest_move": "O by 2.19 Å", "move_over_0.5_Å": "3 O and 2 In", "bonds_broken": "3 In–O and 1 Sn–O", "bonds_made": "4 In–O"}, "atoms_within_3.5_Å_xyz": "O 1.62 0.91 1.18; O -1.48 1.45 -0.82; Sn -1.69 -0.42 -1.52; In 0.50 2.37 -0.07; O -0.70 -2.14 -1.64; In 2.81 -0.22 -0.20; In 0.06 0.74 2.74; O 1.98 1.52 -1.38; O -0.67 2.56 1.66; O -2.97 -1.06 -0.02; O 2.28 -2.16 -0.77; O -0.53 0.73 -3.14", "formation_energy_eV": {"r²SCAN": 1.99, "HSE06": 2.07, "DD-PBE0": 2.62, "HISS": 3.21, "HSE06, relaxed": 2.17}, "of_which_the_images'_correction_in_r²SCAN_eV": 0.39, "a_lower_form_one_hop_away": {"hop": "the vacancy moves", "barrier_in_r²SCAN_eV": 1.05, "formation_energy_eV": {"r²SCAN": 1.8, "HSE06": 1.84, "DD-PBE0": 2.4, "HISS": 2.95, "HSE06, relaxed": 1.92}}, "formation_energy_at_the_chosen_site,_before_it_settles_eV": {"r²SCAN": 2.32, "HSE06": 2.47, "DD-PBE0": 3.02, "HISS": 3.72, "HSE06, relaxed": 2.53}, "to_add_for_a_free_energy_eV": {"for its O, against 0.2 bar of O₂": {"100 °C": -0.39}}}, {"charge": "+1", "starting_structures": "3, of which 3 gave electrons to the conduction band", "no_form": "r²SCAN found none here, and the hybrids weren't tried."}, {"charge": "0", "starting_structures": "38, of which 30 gave electrons to the conduction band", "no_form": "Its lowest form was no true minimum, and gives its electrons to the conduction band."}], "level_(+2/0)_from_the_conduction_edge_eV": "None is given: in r²SCAN the lowest form that held further electrons lost them when relaxed further, so there it's probably a shallow donor.", "note_on_the_runs": "A run of rough relaxations has up to four, with the time of all and the steps of the longest.", "run_times": ["rough r²SCAN relaxations of a search, in our DFT code, 30 runs (152 to 153 atoms): 61 to 1,743 s each on 4 vCPUs (AMD EPYC, Intel Xeon).", "relaxations with a learned potential, and not DFT, 2 runs (152 atoms): 6 to 7 s each on one shared H100.", "r²SCAN relaxation and single point, in our DFT code, 5 runs (152 to 153 atoms): 307 to 587 s each on 8 vCPUs (Intel Xeon).", "single points in HSE06, DD-PBE0, HISS, with the search for lower states, in our DFT code, 4 runs (152 to 153 atoms): 39 to 63 s each on one H100.", "HSE06 relaxation and single point, in our DFT code, 4 runs (152 to 153 atoms): 21 to 31 s each on one H100.", "the molecule O₂ in each method, in our DFT code (2 atoms): 290 s on 8 vCPUs (AMD EPYC).", "r²SCAN force constants by finite differences, in our DFT code (153 atoms): 358 s on 8 vCPUs (Intel Xeon).", "single points in r²SCAN, HSE06, DD-PBE0, HISS, with the search for lower states, in our DFT code (153 atoms): 149 s on one H100.", "single points in HSE06, with the search for lower states, in our DFT code (153 atoms): 39 s on one H100."]}